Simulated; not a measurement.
{"material": "amorphous Zr₇₄Mo₂₆", "family": "amorphous metals", "design": {"base": "Zr", "second": "Mo", "second_percent": 26, "third": null, "third_percent": 0, "fourth": null, "fourth_percent": 0}, "nominal_atomic_percent": {"Mo": 26.0, "Zr": 74.0}, "method": "One cell of this glass, which learned potentials quenched from the melt and DFT then relaxed. One cell's values scatter about the glass's. So fast a quench leaves more disorder than a real glass has, and the composition may really crystallise or unmix. VASP then calculated the cells in r²SCAN at one k-point, without spin. A cell counts as relaxed if no force is over 0.15 eV/Å. For the moduli, our DFT code relaxed the atoms of this cell further, to a tolerance of 0.01 eV/Å, in r²SCAN at one k-point, at VASP's volume and with spin treated as in VASP. No atom moved by more than 0.12 Å. Our DFT code then relaxed the atoms again under each of six strains, at ±1%. A cell gives no moduli if an atom then moves by over 0.15 Å. One k-point is coarse for a metal, so a finer mesh could move the moduli either way. The moduli are Voigt's averages, an upper bound. Neighbours are counted within the mean of their solid-angle shells, and their means are over the atoms. The mean bond length averages each kind of bond's median. The formation energy is from the elements' crystals and molecules, whose runs had their own cutoff and k-meshes, with no correction.", "check_against_measurements": {"summary": "Against measurements on amorphous metals, this method's mean error, and its root-mean-square error in a change, were: density 3% high and 9% (31 cases); Young's modulus 9% low and 17% (58 cases, and 2 with no value). Over amorphous materials of all sorts, they were 1% high and 2% for 50 bond lengths, and 1% high and 13% for 53 coordination numbers. No formation energy or thermal conductivity was compared. Magnetisations were compared almost only for alloys rich in Fe, Co and Ni. The spins start parallel, so a dilute alloy can keep a moment here and really be no ferromagnet, as Co₄₅Y₅₅ did, with 0.12 T. Moduli for which DFT relaxed the atoms under strain, as here, weren't compared with measurements. In those that were, a learned potential proposed how the atoms shift, which relaxes them less fully, and so gives stiffer values. So this record's method is probably further below measured moduli, on average, than that comparison shows.", "properties": {"density": {"bar": "missed, with an error in a change of 9%, against a bar of 5.5% and 80% for predicting no change", "least_change_taken_as_resolved": "10%"}, "Young's modulus": {"bar": "unchecked", "least_change_taken_as_resolved": "22%"}}}, "atoms_in_the_cell": {"Mo": 26, "Zr": 74}, "density_g_per_cm3": 7.219, "youngs_modulus_gpa": 54.805, "mean_coordination": 12.5, "mean_bond_length_angstrom": 3.123, "formation_energy_ev_per_atom": 0.145, "bulk_modulus_gpa": 108.482, "shear_modulus_gpa": 19.355, "failures": [], "structure_from_the_learned_potential": {"cubic_cell_side_angstrom": 12.885, "positions_angstrom": {"Mo": [[3.735, 7.331, 0.878], [6.413, 11.658, 8.67], [9.089, 8.042, 10.475], [0.705, 4.59, 3.996], [4.928, 3.788, 7.419], [8.058, 7.943, 8.143], [1.538, 3.2, 5.912], [11.067, 9.362, 8.835], [3.084, 0.938, 10.877], [5.798, 9.136, 8.253], [11.629, 2.896, 4.623], [9.304, 3.701, 6.189], [8.26, 12.44, 10.985], [0.102, 4.643, 12.201], [6.587, 2.362, 6.016], [2.573, 3.831, 11.308], [8.117, 6.551, 2.501], [4.627, 9.799, 3.611], [9.73, 2.603, 1.546], [5.172, 4.889, 2.014], [2.216, 0.139, 7.408], [6.906, 12.773, 6.377], [4.584, 5.463, 12.199], [10.737, 3.644, 11.833], [8.023, 10.96, 0.213], [12.821, 12.014, 12.156]], "Zr": [[0.73, 12.493, 9.568], [10.716, 0.704, 12.811], [10.19, 6.42, 8.296], [5.304, 10.062, 0.924], [12.53, 9.289, 0.472], [10.152, 3.474, 8.96], [3.645, 11.164, 9.531], [2.094, 5.795, 6.576], [0.6, 12.211, 1.864], [6.931, 4.595, 4.5], [7.641, 1.559, 8.692], [6.686, 7.207, 0.173], [0.431, 0.587, 5.25], [5.404, 3.446, 10.245], [5.683, 12.807, 11.474], [7.49, 4.806, 7.84], [2.174, 9.342, 2.197], [12.386, 2.161, 7.597], [8.806, 10.861, 8.235], [3.398, 5.59, 9.392], [8.452, 5.34, 10.919], [3.832, 1.222, 5.534], [4.733, 2.525, 0.17], [6.902, 9.666, 5.767], [8.419, 1.834, 3.996], [2.579, 11.569, 4.234], [3.105, 8.69, 5.488], [3.952, 12.727, 1.603], [5.462, 2.19, 3.077], [2.769, 6.532, 3.452], [10.461, 0.463, 9.683], [2.465, 11.175, 12.361], [2.136, 2.063, 3.075], [9.289, 11.418, 4.797], [11.046, 0.658, 3.247], [3.952, 4.178, 4.746], [12.823, 2.208, 10.701], [5.309, 6.719, 6.627], [5.671, 7.304, 3.339], [7.613, 0.518, 1.227], [4.762, 0.919, 8.456], [6.144, 12.07, 3.809], [7.002, 9.754, 10.871], [3.068, 8.351, 8.509], [10.56, 10.596, 11.21], [9.744, 1.0, 6.508], [1.674, 6.855, 11.854], [0.261, 4.893, 9.245], [0.237, 7.594, 4.654], [12.402, 10.512, 4.129], [10.352, 11.107, 1.65], [7.495, 3.997, 1.201], [4.126, 8.521, 11.378], [10.558, 8.135, 3.117], [0.683, 9.563, 10.337], [4.389, 11.178, 6.562], [10.5, 8.871, 6.274], [0.095, 7.686, 7.96], [10.111, 5.656, 0.606], [11.521, 7.066, 11.048], [11.833, 5.156, 6.219], [10.111, 4.824, 3.473], [0.076, 6.431, 1.739], [7.79, 9.469, 2.779], [11.617, 11.683, 7.181], [1.65, 1.559, 0.103], [9.422, 8.55, 0.3], [2.444, 2.77, 8.567], [6.087, 6.745, 9.875], [8.24, 2.269, 11.562], [8.478, 6.817, 5.426], [12.351, 3.206, 1.652], [1.275, 10.452, 7.075], [2.469, 4.519, 1.207]]}}, "structure_relaxed_by_dft": {"cubic_cell_side_angstrom": 12.86, "positions_angstrom": {"Mo": [[3.614, 7.267, 0.899], [6.415, 11.49, 8.696], [8.887, 7.744, 10.325], [0.674, 4.638, 3.945], [4.914, 3.817, 7.366], [7.881, 8.284, 7.884], [1.503, 3.257, 5.867], [10.774, 9.264, 8.855], [3.188, 1.005, 10.851], [5.527, 8.982, 8.311], [11.64, 2.891, 4.56], [9.24, 3.782, 6.195], [8.416, 12.368, 11.081], [0.22, 4.694, 12.16], [6.572, 2.391, 6.046], [2.626, 3.821, 11.224], [8.125, 6.512, 2.406], [4.673, 9.684, 3.617], [9.686, 2.652, 1.549], [5.153, 4.869, 1.992], [2.352, 0.123, 7.414], [6.914, 12.778, 6.324], [4.607, 5.38, 12.121], [10.943, 3.615, 11.757], [8.023, 10.858, 0.292], [0.064, 11.911, 12.215]], "Zr": [[0.928, 12.535, 9.614], [10.804, 0.721, 12.786], [10.028, 6.359, 8.281], [5.252, 10.072, 0.903], [12.471, 9.157, 0.435], [10.056, 3.47, 9.009], [3.823, 11.163, 9.599], [2.041, 5.848, 6.607], [0.569, 12.22, 1.948], [6.886, 4.58, 4.515], [7.698, 1.472, 8.69], [6.615, 7.19, 0.2], [0.434, 0.567, 5.338], [5.461, 3.336, 10.213], [5.827, 12.829, 11.409], [7.448, 4.835, 7.924], [2.144, 9.36, 2.2], [12.327, 2.305, 7.565], [8.831, 11.082, 8.182], [3.584, 5.63, 9.252], [8.291, 5.117, 11.07], [3.813, 1.242, 5.517], [4.739, 2.485, 0.188], [6.792, 9.595, 5.71], [8.391, 1.857, 4.038], [2.578, 11.555, 4.213], [3.144, 8.675, 5.593], [3.707, 12.641, 1.494], [5.4, 2.112, 3.085], [2.719, 6.592, 3.471], [10.541, 0.489, 9.695], [2.513, 10.877, 12.239], [2.079, 2.054, 3.074], [9.09, 11.503, 4.84], [10.95, 0.663, 3.26], [3.881, 4.207, 4.709], [0.061, 2.248, 10.586], [5.291, 6.69, 6.559], [5.676, 7.197, 3.387], [7.654, 0.491, 1.286], [4.822, 0.932, 8.426], [6.038, 11.998, 3.706], [7.061, 9.694, 10.887], [2.88, 8.398, 8.671], [10.484, 10.506, 11.205], [9.847, 1.0, 6.491], [1.68, 6.856, 11.678], [0.29, 4.993, 9.18], [0.271, 7.764, 4.637], [12.262, 10.649, 4.24], [10.396, 11.076, 1.61], [7.429, 3.925, 1.243], [4.213, 8.393, 11.395], [10.621, 8.077, 3.059], [0.502, 9.668, 10.287], [4.388, 11.158, 6.555], [10.377, 8.916, 6.137], [12.796, 7.797, 7.917], [10.145, 5.557, 0.568], [11.486, 7.083, 10.97], [11.766, 5.322, 6.124], [10.125, 4.835, 3.469], [0.157, 6.447, 1.697], [7.812, 9.355, 2.78], [11.653, 11.597, 7.378], [1.634, 1.582, 0.069], [9.372, 8.431, 0.231], [2.448, 2.783, 8.514], [6.188, 6.72, 9.929], [8.312, 2.217, 11.591], [8.494, 6.761, 5.418], [12.321, 3.203, 1.645], [1.304, 10.472, 6.99], [2.453, 4.508, 1.238]]}}, "run_times": ["tight r²SCAN relaxation in our DFT code, 6 runs (100 atoms): 33 to 126 s each on 16 vCPUs (AMD EPYC).", "r²SCAN relaxations in our DFT code at a strain of each sign, 31 runs (100 atoms): 78 to 238 s each on 16 vCPUs (AMD EPYC, Intel Xeon)."]}